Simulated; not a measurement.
{"formula": "ZnNpF6·3H2O", "space_group": "C2/c", "property": "magnetic ground state among collinear orders", "method": {"name": "r²SCAN", "program": "dft", "known_error": "On compounds of Ce, Yb and the actinides in our tests, it told rightly whether a magnet has a net moment or is an antiferromagnet in 29 of 41, and gave moments to 30 of 43 that have no magnetic order."}, "notes": ["The moments are spins alone, and a site's is that within a sphere whose radius is about 0.4 of its atom's shortest bond.", "The values with spin–orbit coupling rest on a further run, with no atom moved and the spins started along c. All the others leave it out. A small change in an actinide's spin doesn't show that the coupling matters little.", "A partly filled 5f shell has several states in r²SCAN, and a calculation can end in one that is up to 0.1 eV per atom above the lowest, with another gap and another ranking of the magnetic orders.", "The moments on neptunium are the spins alone, without the orbital moment, which opposes the spin and is usually as large or larger. The real moments on neptunium, and their order, may be quite different, or they may vanish.", "r²SCAN puts the filled 5f levels of neptunium too high and the empty ones too low, so the real gap may be much wider than r²SCAN's, as it was by 1.5 to 2 eV in our tests of three dioxides."], "caution": "Some of these results are doubtful; see the notes after them.", "structure": {"cell": {"a": 12.108, "b": 6.928, "c": 7.891, "beta": 91.93}, "sites": [["Zn", "4c", 0.25, 0.25, 0], ["Np", "4e", 0, 0.0138, 0.25], ["O", "4e", 0, 0.3755, 0.25], ["O", "8f", 0.1802, 0.4826, 0.5713], ["H", "8f", 0.057, 0.4543, 0.2001], ["H", "8f", 0.1458, 0.3822, 0.5015], ["H", "8f", 0.2305, 0.4167, 0.6524], ["F", "8f", 0.0708, 0.1327, 0.5079], ["F", "8f", 0.1203, 0.2109, 0.8405], ["F", "8f", 0.171, 0.1432, 0.2017]], "relaxed_in": "r²SCAN", "starting_structure": "a calculated one from the Open Quantum Materials Database"}, "values": {"magnetic_order": "antiferromagnetic", "kind_of_order_is_decided_in_this_method": true, "net_moment_μB_per_formula_unit": 0.0, "site_moments_μB": {"Np": [2.61, -2.61]}, "with_spin_orbit": {"sizes_of_spin_moments_μB": {"Np": 2.49}}, "without_it_on_the_same_k_points": {"sizes_of_spin_moments_μB": {"Np": 2.61}}, "list_of_orders": [{"order": "spins opposed in all of the Np–Np pairs at 3.95 Å, all at 6.93 Å and half at 6.97 Å", "energy_meV_per_magnetic_atom": -1.0}, {"order": "spins opposed in all of the Np–Np pairs at 3.95 Å, none at 6.93 Å and all at 6.97 Å", "energy_meV_per_magnetic_atom": -0.9}, {"order": "the ground state's order (spins opposed in all of the Np–Np pairs at 3.95 Å, none at 6.93 Å and none at 6.97 Å)", "energy_meV_per_magnetic_atom": -0.8}, {"order": "spins opposed in half of the Np–Np pairs at 3.95 Å, none at 6.93 Å and none at 6.97 Å", "energy_meV_per_magnetic_atom": -0.4}, {"order": "parallel spins", "energy_meV_per_magnetic_atom": 0}]}, "ground_state": {"method": "r²SCAN", "program": "dft", "energy_above_hull_meV_per_atom": 0}, "notes_on_the_results": {"notes": ["By their coarse meshes of k-points, the list's energies can be several meV off.", "Spins are opposed in all of the Np–Np pairs at 3.95 Å. The spins form alternating (001) layers, 3.9 Å apart.", "This is the lowest state found from ten collinear starts. The list's distances and energies, per Np, are from rougher runs with fewer k-points, on the structure relaxed from parallel spins. With the full k-points, and relaxed only where that promised a gain, this state lies 1.0 meV per Np below parallel spins. Relaxing this order promised next to no gain, so its structure is the one to which the parallel start relaxed. The order that is lowest in the list has no final run to set against this one, so the pattern of the opposed spins is in doubt. The list leaves out further states, from −0.3 up."]}}